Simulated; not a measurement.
{"property": "binding of a point defect to a dislocation", "host": "GaAs", "host_structure": "zinc-blende", "dislocation": "Lomer edge dislocation", "burgers_vector": "1/2⟨110⟩, 4.01 Å long", "line": "⟨110⟩", "glide_plane": "{001}", "core": "Ga core", "form": "5/7 ring (rings as seen along the line)", "defect": "Bi in place of As", "series": ["Substitutes for As, and its vacancy, at the Lomer edge dislocation (Ga core) in GaAs, by defect", "Bi in place of As at the dislocations of GaAs, by dislocation"], "definition": "The defect's energy in the perfect crystal less that at its best place found at the core, each over the same cell without it, so that a positive value means attraction. The defect is defined by the atoms added and removed, and may take any shape. The main value has the Fermi level 47% of the way up each method's own gap, which is about as near to the middle as the clean cores stay neutral in HSE06, and on each side the charge that HSE06 makes stable there, among those found. The cores' own bands keep their filling.", "cell": "A periodic cell of 560 atoms, 16.0 Å long along the line, has two straight dislocations of opposite sign. Each lies 20 Å from the nearest other, and the cell was strained to cancel its mean stress, except along the line. The two cores are chemically unlike, and can carry opposite charges, which shifts each one's electrostatic potential. One dislocation takes the defect.", "method": "Plane-wave PAW DFT in our DFT code, at 0 K, with no vibrations or spin–orbit coupling. Every run has a cutoff of 330 eV (the middle of its fade, and below the program's default for many elements), with our DFT code's larger frozen core for As, and Gaussian smearing of 0.01 eV. r²SCAN relaxed the structures, at its own lattice. The values in HSE06 and a dielectric-dependent r²SCAN hybrid (8.6% exact exchange, which is 1/ε∞ in r²SCAN) are single points on those. Each supercell's energy follows our DFT code's search for lower electronic states, magnetic ones included. The reference is a perfect supercell of 576 atoms with the same length along the line. Forces are under 0.02 eV/Å, at the k-point (¼, ¼, ¼). Charged cells have Kumagai and Oba's correction, with r²SCAN's static permittivity (a mean of 13.7), and the two cells are aligned by the potential at the atoms farthest from the cores. A charge counts only where our own test finds its carriers bound to the defect, and not spread through the cell or along a core. A carrier that only a hybrid's own relaxation would trap is missed.", "search": "At the core the learned potential PET-MAD made 55 relaxations, from unlike sites and from random leaps. At each charge of the main search another learned potential relaxed 34 starts. DFT relaxed 11 structures: the lowest of those and some sites picked for their strain or bonding, and at other charges its own lowest and some with a bond opened. The perfect crystal was searched likewise, with 3 in DFT.", "known_errors": "This kind of calculation missed its small check against measurements. In Si, r²SCAN binds neutral O 44% and neutral B 90% more strongly than measured, and neutral Au 53% more weakly, though measurements average over sites. A weaker check of sites, mostly against images of nitride alloys, passed with 9 of 10: in eight cases in GaN, AlN and diamond (four from one experiment) r²SCAN puts the solute on the observed side of the core, as its size alone would, and in GaN it picks the dislocation that gathers more Al, but not the one that gathers more Mg. Binding energies in other hosts, and the charge levels, are unchecked. In 15 repeats, a cell with 1.8 times the atoms changed r²SCAN's binding by 0.025 eV (3%) on average, and by up to 0.08 eV (20%) for a charged dopant in GaAs. In 5, a longer line changed it by 0.016 eV (1%) on average. In 29 random cases, two searches from different seeds, one twice as wide and neither with exchanges of atoms, gave main values within 0.05 eV in 25. For a vacancy and an interstitial in SiC they differed by 0.6 and 0.7 eV (19 and 66%). In 6 cases the energy at some charge differed by over 0.1 eV, so the other charges and the levels are less sure. On 67 bindings in 14 semiconductors, r²SCAN in VASP differed by 0.024 eV (2%) on average, and at most by 0.18 eV (43%), for Cu in InP. That leaves out five in which VASP ended in another spin state, and those in which it gave no value. In 58 tests of r²SCAN, PBEsol and RPBE on small cells, these settings gave forces within 0.5% of those at 600 eV with the default cores.", "doubts": ["Some of these results are doubtful; see the notes after them."], "charge": {"at_the_core": 0, "in_the_perfect_crystal": 0}, "binding_energy_eV": {"r²SCAN": 1.09, "HSE06": 1.07, "dielectric-dependent r²SCAN hybrid": 1.11}, "agreement": "All find attraction. They span 0.04 eV, or 4% of their mean size.", "by_charge": {"+2": {"r²SCAN at the core": "4 Ga at 2.73–2.86 Å, 0.0 μB, but not stable while the clean core is neutral, so the core itself may hold these carriers", "r²SCAN in the perfect crystal": "leaves holes in a band"}, "0": {"r²SCAN at the core": "4 Ga at 2.73–2.87 Å, 0.0 μB", "r²SCAN in the perfect crystal": "4 Ga at 2.64 Å, 0.0 μB", "binding_eV": {"r²SCAN": 1.09, "HSE06": 1.07}}, "−2": {"r²SCAN at the core": "leaves electrons in a band", "r²SCAN in the perfect crystal": "leaves electrons in a band"}}, "charge_levels": {"about": "Transitions between the charges that count, in eV above the perfect crystal's valence edge, so with no shallow, hydrogen-like ones. HSE06 has only the charges that r²SCAN makes stable in or near its gap, at the core or in the crystal. The core's are given only within the window in which the clean core stays neutral, as judged by the clean array's bands and by opening a bond to trap two carriers.", "r²SCAN": {"crystal's_gap": 0.96, "in_the_perfect_crystal": "none found", "window": [0.24, 0.37], "at_the_core": "none found", "binding_eV_with_the_Fermi_level_at_the_window's_ends": [1.09, 1.09]}, "HSE06": {"crystal's_gap": 1.36, "in_the_perfect_crystal": "none found", "window": [0.28, 0.69], "at_the_core": "none found", "binding_eV_with_the_Fermi_level_at_the_window's_ends": [1.07, 1.07]}}, "by_place": {"about": "r²SCAN's binding at each unlike place that it relaxed, with the charge 0 there and in the perfect crystal. ", "columns": ["x from the core's middle (Å)", "y", "the clean site's volume (% over the crystal's)", "nearest atoms", "binding (eV)"], "rows": [[0.0, 2.6, 23.7, "4 Ga at 2.73–2.87 Å", 1.09], [-4.4, 3.0, 4.9, "4 Ga at 2.67–2.77 Å", 0.4], [-2.9, 0.1, 2.6, "4 Ga at 2.61–2.77 Å", 0.25], [9.9, -8.3, -0.1, "4 Ga at 2.62–2.66 Å", 0.0, "between the dislocations"], [0.0, -5.8, -7.2, "4 Ga at 2.57–2.60 Å", -0.57]]}, "structures_in_r²SCAN": {"about": "Of the main states. Atoms are given in Å from the guest, with z along the line, and at the core y normal to {001}. The crystal's nearest neighbours are 2.45 Å apart. A Löwdin charge depends on its basis, and suits only a comparison of the two places.", "clean_core": {"period_ang": 4.01, "in_8.02_ang_of_line": {"rings_of_3_4_5_or_7_atoms": {"5": 4, "7": 4}, "atoms_without_their_four_usual_neighbours": {"Ga bonded to 3 As and 1 Ga": 4}}, "shortest_and_longest_bonds_ang": {"Ga–As": [2.37, 2.71], "Ga–Ga": [2.43, 2.44]}, "least_and_greatest_bond_angle_deg": [98, 133]}, "at_the_core": {"ang_from_the_core's_middle": 2.6, "side": "away from the extra half-plane (stretched)", "clean_site's_Voronoi_volume_percent_over_the_crystal's": 23.7, "clean_site's_neighbours": {"Ga": 4}, "electron's_potential_energy_at_the_clean_site_over_the_far_atoms'_eV": -0.01, "nearest_atoms": "4 Ga at 2.73–2.87 Å", "ang_off_its_site": 0.12, "host_atoms_that_moved_over_0.3_bonds": 0, "Lowdin_charge_e": 0.18, "moment_added_to_the_cell_muB": 0.0, "atoms": ["Bi 0.00 0.00 0.00", "Ga 0.00 1.73 2.11", "Ga 0.00 1.73 -2.11", "Ga -2.62 -1.18 0.00", "Ga 2.62 -1.18 0.00", "As 0.00 0.13 4.05", "As 0.00 0.13 -4.05", "As 2.05 3.25 2.02", "As -2.05 3.25 -2.02", "As 2.05 3.25 -2.02", "As -2.05 3.25 2.02", "As 2.92 -2.50 2.03", "As -2.93 -2.50 -2.03", "As 2.92 -2.50 -2.04", "As -2.93 -2.50 2.04"]}, "in_the_perfect_crystal": {"nearest_atoms": "4 Ga at 2.64 Å", "ang_off_its_site": 0.0, "host_atoms_that_moved_over_0.3_bonds": 0, "Lowdin_charge_e": 0.2, "moment_added_to_the_cell_muB": 0.0, "relaxation_volume_from_the_cell's_pressure_ang3": 15.7, "atoms": ["Bi 0.00 0.00 0.00", "Ga -1.25 0.88 2.15", "Ga -1.25 0.88 -2.15", "Ga 0.00 -2.64 0.00", "Ga 2.49 0.88 0.00", "As 0.00 0.00 4.05", "As 0.00 0.00 -4.05", "As 3.52 0.00 2.03", "As 1.17 -3.32 2.03", "As 3.52 0.00 -2.03", "As 1.17 -3.32 -2.03", "As 2.35 3.32 0.00", "As -2.35 -3.32 0.00", "As -3.52 0.00 -2.03", "As -1.18 3.32 -2.03", "As -1.18 3.32 2.03", "As -3.52 0.00 2.03"]}}, "notes_on_the_results": {"doubts": ["In r²SCAN the clean cell would itself take up charge at that Fermi level, so the neutral line isn't the true reference there.", "So whatever happens over about 5 Å from a core may owe more to the cell than to a lone dislocation."]}, "run_times": ["r²SCAN relaxation of the host alone in the dipole's cell, with a search for lower electronic states, in our DFT code (560 atoms): 49 s on one H200.", "a search of a defect's sites and shapes, with the learned potential PET-MAD, 2 runs (560 to 576 atoms): 198 to 221 s each on 16 vCPUs (AMD EPYC, Intel Xeon).", "r²SCAN relaxation of the defect in the dipole's cell, with a search for lower electronic states, in our DFT code, 11 runs (560 atoms): 44 to 74 s each on one H100.", "relaxations with a learned potential, and not DFT, 6 runs (560 to 576 atoms): 4 to 7 s each on one shared H100.", "r²SCAN relaxation of the host after the guest has left, in the dipole's cell, with a search for lower electronic states, in our DFT code (560 atoms): 59 s on one H100.", "HSE06 single point of the defect in the dipole's cell, with a search for lower electronic states, in our DFT code, 2 runs (560 atoms): 92 s each on one H100.", "HSE06 single point of the host alone in the dipole's cell, with a search for lower electronic states, in our DFT code (560 atoms): 83 s on one H200.", "r²SCAN relaxation of carriers that the clean core traps, in the dipole's cell, with a search for lower electronic states, in our DFT code, 2 runs (560 atoms): 45 to 52 s each on one H200.", "HSE06 single point of carriers that the clean core traps, in the dipole's cell, with a search for lower electronic states, in our DFT code (560 atoms): 82 s on one H200.", "dielectric-dependent r²SCAN hybrid single point of the defect in the dipole's cell, with a search for lower electronic states, in our DFT code (560 atoms): 119 s on one H100.", "dielectric-dependent r²SCAN hybrid single point of the host alone in the dipole's cell, with a search for lower electronic states, in our DFT code (560 atoms): 116 s on one H200.", "r²SCAN relaxation of the host alone in the perfect supercell, with a search for lower electronic states, in our DFT code (576 atoms): 41 s on one H100.", "r²SCAN relaxation of the defect in the perfect supercell, with a search for lower electronic states, in our DFT code, 3 runs (576 atoms): 45 to 57 s each on one H200.", "HSE06 single point of the defect in the perfect supercell, with a search for lower electronic states, in our DFT code (576 atoms): 88 s on one H200.", "HSE06 single point of the host alone in the perfect supercell, with a search for lower electronic states, in our DFT code (576 atoms): 87 s on one H200.", "dielectric-dependent r²SCAN hybrid single point of the defect in the perfect supercell, with a search for lower electronic states, in our DFT code (576 atoms): 126 s on one H100.", "dielectric-dependent r²SCAN hybrid single point of the host alone in the perfect supercell, with a search for lower electronic states, in our DFT code (576 atoms): 114 s on one H200."]}